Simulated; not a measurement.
{"formula": "ScNb2Ni9", "space_group": "P4/mmm", "property": "relaxed structure and formation energy", "method": {"name": "r²SCAN", "program": "dft", "known_error": "On alloys and other crystals with few anions or none in our tests, it missed measured formation enthalpies by 0.05 eV per atom and volumes by 1.5% on average. Its competing phases and elements may have used any of our builds. Put on one zero, their energies agreed within 0.13 meV per atom in nine of ten, but about one magnetic run in fifty ended in another state."}, "notes": ["A learned potential took the relaxation's first steps, and DFT finished it. No distortion of lower symmetry was looked for, except any that an order of spins or orbitals brings, so the crystal may be unstable against one.", "The hull is built from a list of measured and predicted phases of these elements, in the same method. Most of those were relaxed by a learned potential and then loosely by DFT, which in a few left the potential's cell as it was.", "In our tests the cohesive energies of 22 transition metals missed by 0.4 eV per atom on average, and a compound carries its elements' errors in proportion.", "The states at the Fermi level are averaged over about 0.1 eV.", "A label such as Ni1 counts that element's sites, in the structure's order.", "Our list of phases has no other structure of this formula, so none was compared."], "values": {"formation_energy_eV_per_atom": -0.257, "energy_above_hull_meV_per_atom": 64, "cohesive_energy_eV_per_atom": 5.15, "band_gap_eV": 0.0, "states_at_fermi_level_per_eV_per_atom": 1.1, "unenhanced_sommerfeld_coefficient_mJ_per_K2_per_mol_of_atoms": 2.59, "density_g_per_cm3": 8.62, "volume_Å3_per_atom": 12.19, "magnetic_order": "none", "dimensions_of_bonding": 3, "is_polar": false, "nearest_neighbours_Å": {"Nb–Ni": 2.53, "Ni–Ni": 2.56, "Sc–Ni": 2.58}, "neighbours": {"Sc": "12 Ni (4 at 2.58 and 8 at 2.62 Å) [cuboctahedron]", "Nb": "12 Ni (4 at 2.53, 4 at 2.58 and 4 at 2.60 Å) [cuboctahedron]", "Ni1": "4 Sc at 2.58 Å and 8 Ni at 2.62 Å [cuboctahedron]", "Ni2": "8 Ni (4 at 2.56 and 4 at 2.58 Å) and 4 Nb at 2.60 Å [cuboctahedron]", "Ni3": "8 Ni (4 at 2.56 and 4 at 2.57 Å) and 4 Nb at 2.58 Å [cuboctahedron]", "Ni4": "2 Nb at 2.53 Å, 8 Ni (2 at 2.57, 4 at 2.58 and 2 at 2.62 Å) and 2 Sc at 2.62 Å [cuboctahedron]"}, "shortest_distances_of_other_pairs_Å": {"Sc–Nb": 3.64, "Sc–Sc": 3.65, "Nb–Nb": 3.65}, "lowest_mixture_of_other_formulas": [{"formula": "NbNi3", "space_group": "Pmmn", "share_of_atoms": 0.667, "formation_energy_eV_per_atom": -0.281, "structure_is_from": "the Materials Project"}, {"formula": "ScNi3", "space_group": "R-3m", "share_of_atoms": 0.333, "formation_energy_eV_per_atom": -0.401, "structure_is_by_analogy": true}], "energy_above_that_mixture_meV_per_atom": 64}, "structure": {"cell": {"a": 3.647, "c": 10.994}, "sites": [["Sc", "1a", 0, 0, 0], ["Nb", "2g", 0, 0, 0.3313], ["Ni", "1c", 0.5, 0.5, 0], ["Ni", "2e", 0, 0.5, 0.5], ["Ni", "2h", 0.5, 0.5, 0.3369], ["Ni", "4i", 0, 0.5, 0.1717]], "relaxed_in": "r²SCAN", "before_relaxation": {"source": "a calculated one from the Alexandria database", "space_group": "P4/mmm", "cell": {"a": 3.692, "c": 11.102}, "sites": [["Sc", "1a", 0, 0, 0], ["Nb", "2g", 0, 0, 0.3316], ["Ni", "1c", 0.5, 0.5, 0], ["Ni", "2e", 0, 0.5, 0.5], ["Ni", "2h", 0.5, 0.5, 0.3366], ["Ni", "4i", 0, 0.5, 0.1716]]}}, "notes_on_the_results": {"notes": ["The formation energy is relative to hcp Sc (ferromagnetic in r²SCAN, unlike the real metal; the moments lower that metal by about 40 meV per Sc atom), bcc Nb and ferromagnetic fcc Ni.", "No lower state came from starting with parallel or opposed spins. The first, coarse run had moments, which died in the relaxation."]}, "run_times": {"relaxation_and_ground_state": ["The learned potential PET-OMat, first guess at the structure, which DFT may not use (12 atoms): 8 s on 4 vCPUs (AMD EPYC).", "r²SCAN single point, 16 runs (12 atoms): from 11 s (256 k-points, light settings) to 54 s (256 k-points, spin-polarised, light settings) on 4 vCPUs, summing to 6.6 min.", "r²SCAN single point, 4 runs (24 atoms, 128 k-points, spin-polarised, light settings): 8 to 29 s each on 16 vCPUs, summing to 57 s.", "r²SCAN relaxation, 2 runs (12 atoms, 256 k-points, spin-polarised, 5 steps): 13 to 68 s each on 16 vCPUs.", "r²SCAN single point with band energies (12 atoms, 324 k-points, bands at 156 k-points): 17 s on 16 vCPUs (Intel Xeon).", "Together these used 68 vCPU-minutes."]}}